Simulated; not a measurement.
{"formula": "ZrRh4Zn2Ge", "space_group": "P4/mmm", "property": "orbital make-up of the electronic states", "method": {"name": "r²SCAN, with Löwdin's projections of the states", "program": "our DFT code", "known_error": "In our tests on 61 crystals, our DFT code and VASP agreed within 0.05 eV on a centre and 1 point on a share nine times in ten, but another choice of orbitals often changes a share by 10 to 60% of itself, and typically moves a centre by 0.1 eV, or by 0.3 for an early metal's d and 0.7 for a metal's p."}, "notes": ["Our DFT code projects the states on free atoms' orbitals, made orthogonal by Löwdin's method, and our own script averages over energy, so counts and shares are approximate.", "A shell's centre is the mean energy of the middle 80% of its filled states, over all its element's atoms, and its marks are the means around their 10% and 90% points. Its count includes its share of the bonds, so a formally empty shell has one too.", "In our tests against measurement (in arXiv:1505.05245 and arXiv:2007.11150), r²SCAN put the d states of Zn and Cd 1.6 to 3.2 eV too high.", "Energies are from the Fermi level, and states are counted down to −12 eV, or −17 for Zr 4d, Zn 3d, Ge 4s and Ge 4p. A shell may have gaps between its marks, so its centre is a mean and needn't be a level. Weight in a distant band can pull a mark far out, and the centre too.", "Densities of states are of both spins, and are converged to about 5%, except beside narrow peaks and in dips. Those at the Fermi level are averaged over about 0.1 eV, so beside a steep edge they take in its tail.", "The rest of the states lies in shells that aren't named, such as most elements' outer s, or in no orbital, as between the atoms. Most metals' empty p shells aren't projected on, so their neighbours' counts and shares take in part of that weight."], "values": {"filled_shells": {"Zr 4d": {"electrons_per_atom": 3.0, "centre_eV": -3.35, "lower_mark_eV": -6.0, "upper_mark_eV": -1.2}, "Rh 4d": {"electrons_per_atom": 8.5, "centre_eV": -2.98, "lower_mark_eV": -5.3, "upper_mark_eV": -1.4}, "Zn 3d": {"electrons_per_atom": 10.0, "centre_eV": -7.58, "lower_mark_eV": -7.8, "upper_mark_eV": -6.8}, "Ge 4s": {"electrons_per_atom": 1.4, "centre_eV": -10.15, "lower_mark_eV": -11.2, "upper_mark_eV": -5.2}, "Ge 4p": {"electrons_per_atom": 3.0, "centre_eV": -4.74, "lower_mark_eV": -7.5, "upper_mark_eV": -1.6}}, "states_at_the_fermi_level_per_eV_per_atom": 0.2, "mean_states_per_eV_per_atom_in_ranges_from_the_fermi_level": {"−1.5 to 0 eV": 0.42, "−0.3 to 0 eV": 0.21, "0 to 0.3 eV": 0.24, "0 to 1.5 eV": 0.49}, "shares_at_the_fermi_level_percent": {"Rh 4d": 51, "Zr 4d": 11, "Ge 4p": 9, "Ge 4s": 4, "Zn 3d": 1, "the rest": 24}, "states_at_the_fermi_level_per_eV_per_atom_of_its_element": {"Zr 4d": 0.18, "Rh 4d": 0.2, "Zn 3d": 0.005, "Ge 4s": 0.071, "Ge 4p": 0.15}}, "structure": {"cell": {"a": 4.214, "c": 6.46}, "sites": [["Zr", "1a", 0, 0, 0], ["Rh", "4i", 0, 0.5, 0.2684], ["Zn", "1b", 0, 0, 0.5], ["Zn", "1c", 0.5, 0.5, 0], ["Ge", "1d", 0.5, 0.5, 0.5]], "relaxed_in": "r²SCAN", "starting_structure": "a calculated one from the Open Quantum Materials Database"}, "ground_state": {"method": "r²SCAN", "program": "our DFT code", "energy_above_hull_meV_per_atom": 0, "magnetic_order": "none"}, "notes_on_the_results": {"notes": ["Within 1.5 eV of the Fermi level the density of states, per eV and atom and averaged over about 0.1 eV, is highest (1.18) at the lower end of that range. Within 1.5 eV of the Fermi level it is lowest (0.19) at −0.40 eV."]}, "run_times": {"this_property": ["Our DFT code, r²SCAN single point with density of states (8 atoms, 486 k-points, 2,560-point k-mesh for the density of states): 14 s on 16 vCPUs (AMD EPYC)."]}}